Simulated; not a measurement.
{"formula": "Ag3Au4In2", "space_group": "C2/m", "property": "Mössbauer parameters", "of": {"nucleus": "197Au"}, "method": {"name": "r²SCAN", "program": "dft", "known_error": "Those of linear gold(I) were 11 to 38% too small, and those of square-planar gold(III) up to 1.9 mm/s off, most of all where the measured one is near zero."}, "notes": ["Spin–orbit coupling is left out, which can move the gradients at and beside Au and In. In our tests it moved some heavy elements' by next to nothing, and Bi's in Bi₂Se₃ by over half."], "structure": {"cell": {"a": 9.101, "b": 4.245, "c": 8.818, "beta": 105.33}, "sites": [["Ag", "2a", 0, 0, 0], ["Ag", "4i", 0.335, 0, 0.446], ["Au", "4i", 0.003, 0, 0.3356], ["Au", "4i", 0.3346, 0, 0.1105], ["In", "4i", 0.3306, 0, 0.7771]], "relaxed_in": "r²SCAN", "starting_structure": "a calculated one from the Alexandria database"}, "values": {"sites": {"Au1": {"isomer_shift_mm_per_s": null, "quadrupole_splitting_mm_per_s": -0.55, "Vzz_1e21_V_per_m2": -4.82, "asymmetry": 0.7, "Vzz_axis": "at 24° to its shortest bond (to Au)"}, "Au2": {"isomer_shift_mm_per_s": null, "quadrupole_splitting_mm_per_s": 0.57, "Vzz_1e21_V_per_m2": 5.36, "asymmetry": 0.08, "Vzz_axis": "at 47° to its shortest bond (to Ag)"}}}, "ground_state": {"method": "r²SCAN", "program": "dft", "energy_above_hull_meV_per_atom": 30, "magnetic_order": "none"}, "notes_on_the_results": {"notes": ["The parameters are for atoms at rest. Velocities are for the γ ray of 77.3 keV. The splitting has the sign of eQVzz, for the ground level's tabulated quadrupole moment Q of +547 mb (Stone, IAEA, INDC(NDS)-0833, 2021). A site's number counts its element's sites in the structure's order.", "At Au1 the isomer shift comes out as +1.02 mm/s.", "At Au2 the isomer shift comes out as +1.15 mm/s.", "By Löwdin's projections in the DFT code, Au1's d orbitals hold 9.74 electrons, and dxy + dx²−y² − (dxz + dyz)/2 − dz² is −0.02, with z along the axis of Vzz; Au2's d orbitals hold 9.73 electrons, and dxy + dx²−y² − (dxz + dyz)/2 − dz² is +0.01, with z along the axis of Vzz. These counts move charge from anions to cations, so they compare only between sites with like neighbours, and to about 0.03 electron. A positive imbalance makes Vzz more positive, but uneven p orbitals, which aren't counted, often outweigh it.", "The isomer shift is against a source in Pt, from the density at the nucleus by a straight line that is fitted to the measured shifts of 12 sites. It misses those by nearly a fifth of their range, so the shift isn't given as a value."]}, "run_times": {"this_property": ["r²SCAN single point with electric field gradients (9 atoms, 2,400 k-points): 34 s on 16 vCPUs (Intel Xeon).", "r²SCAN single point with electric field gradients on a coarser k-mesh as a check (9 atoms, 1,296 k-points): 27 s on 16 vCPUs (Intel Xeon).", "r²SCAN single point (9 atoms, 576 k-points): 17 s on 16 vCPUs (AMD EPYC).", "Together these used 21 vCPU-minutes."]}}